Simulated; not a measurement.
{"formula": "Co2InBr8", "space_group": "C2/m", "property": "band gap", "method": {"name": "HSE06, without phonons or spin–orbit coupling", "program": "dft", "known_error": "In our tests on 44 magnetic insulators of 3d metals, HSE06 missed the measured gap, mostly an edge of absorption, by 0.7 eV on average, and was usually too wide."}, "notes": ["Whether the gap is direct is judged in the zone of the magnetic cell, which is twice as large as the crystal's primitive cell and folds its bands.", "HSE06 can hold up moments and open a false gap in a compound that is really a metal, as many with one d electron or a mixed valence are.", "HSE06 with spin–orbit coupling isn't set up here for magnets.", "Spin–orbit coupling, which is left out, may change this gap.", "The remaining notes are on the crystal's structure and ground state.", "r²SCAN+U+rVV10 can choose the wrong magnetic order, or give one to a crystal that really has none."], "caution": "The crystal's structure or ground state is in some doubt; see the notes after the results.", "values": {"band_gap_eV": 0.49, "gap_type": "indirect", "least_direct_gap_eV": 0.57, "band_gap_with_spin_orbit_eV": null, "sizes_of_the_largest_moments_within_atomic_spheres_μB": {"Co": 2.63, "Br": 0.21}}, "structure": {"cell": {"a": 13.932, "b": 7.251, "c": 6.431, "beta": 92.6}, "sites": [["Co", "4i", 0.169, 0, 0.609], ["In", "2a", 0, 0, 0], ["Br", "4i", 0.1723, 0, 0.2376], ["Br", "4i", 0.3298, 0, 0.7265], ["Br", "8j", 0.0773, 0.2502, 0.756]], "relaxed_in": "r²SCAN+U+rVV10 (U = 2.3 eV on Co)", "starting_structure": "a calculated one from the Alexandria database"}, "ground_state": {"method": "r²SCAN+U+rVV10", "program": "dft", "energy_above_hull_meV_per_atom": 117, "band_gap_eV": 0.16, "magnetic_order": "antiferromagnetic"}, "notes_on_the_results": {"notes": ["The remaining notes are on the crystal's structure and ground state.", "The crystal's relaxation moved far from the starting structure.", "In its magnetic order, a distortion strains the crystal by up to 0.7% and shifts atoms by up to 0.06 Å, which is averaged out in the structure that is given."]}, "run_times": {"this_property": ["HSE06 single point with band energies, 3 runs (22 atoms, 12 k-points, spin-polarised): from 97 s to 2.9 min (both of those: bands at 8 k-points) on 32 vCPUs (Intel Xeon), summing to 6.9 min.", "PBEsol+U single point, 2 runs (22 atoms, 6 k-points, spin-polarised): 27 to 46 s each on 4 vCPUs (Intel Xeon).", "PBEsol+U search for the lowest filling of the orbitals (22 atoms, 6 k-points, spin-polarised, light settings): 3.1 min on 4 vCPUs (Intel Xeon).", "Together these used 3.9 vCPU-hours."]}}